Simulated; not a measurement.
{"formula": "TeSe2O6", "space_group": "P2_1/c", "property": "Seebeck coefficient against doping and temperature", "of": {"carriers": "holes"}, "method": {"name": "Boltzmann equation at a constant relaxation time, on HSE06's bands with spin–orbit coupling, as our own script fitted them to its levels and r²SCAN's", "program": "The DFT code and BoltzTraP2 26.3.1", "known_error": "In our only tests with gaps over 1 eV in r²SCAN, on three oxides and TiCoSb, whose gaps reach 2.2 eV, it fell short of all 14 measured coefficients, typically by a third. Our checks add no k-points between the lines that a note describes, so a value can occasionally be off by several times what they show, above all where many bands cross near an edge, as in a supercell."}, "notes": ["Each mass is that of one parabolic band with as many holes and the same conductivity or Seebeck coefficient.", "While one sign of carrier conducts, the coefficient depends on how the relaxation time changes with energy, and not on its length. The second set of values has scattering in proportion to the density of states, which in doped crystals missed measurements by more, nearly always falling short, and sometimes had the wrong sign.", "The highest power factor is sought among the dopings of 10¹⁷ to 10²¹ per cm³ that give the coefficient the carriers' own sign, and leave the Fermi level within 0.5 eV of the gap.", "Doping only moves the Fermi level in the static crystal's bands, which is crude at 10²¹ per cm³. Phonon drag and polarons are left out, and whether the crystal can be so doped or so heated isn't calculated.", "The remaining notes are on the crystal's structure and ground state.", "The gap in r²SCAN is typically 20 to 30% too narrow, by our tests.", "With spin–orbit coupling a gap in r²SCAN is usually too narrow, so it needn't be nearer the real one than the gap without."], "caution": "Some of these results are doubtful; see the notes after them.", "structure": {"cell": {"a": 4.93, "b": 8.901, "c": 7.157, "beta": 109.36}, "sites": [["Te", "2a", 0, 0, 0], ["Se", "4e", 0.3584, 0.1459, 0.6765], ["O", "4e", 0.0958, 0.0486, 0.7306], ["O", "4e", 0.2504, 0.1723, 0.1893], ["O", "4e", 0.37, 0.6478, 0.5986]], "relaxed_in": "r²SCAN", "starting_structure": "a calculated one from the Open Quantum Materials Database"}, "values": {"net_doping_per_cm3": [1e+18, 1e+19, 1e+20, 1e+21], "seebeck_coefficient_microvolt_per_K": {"300 K": [520, 324, 150, 31], "600 K": [615, 417, 226, 64], "900 K": [662, 464, 268, 91]}, "seebeck_coefficient_with_scattering_by_density_of_states_microvolt_per_K": {"300 K": [460, 266, 99, 17], "600 K": [559, 362, 177, 38], "900 K": [614, 416, 224, 58]}, "seebeck_coefficient_by_axis_microvolt_per_K": {"best conducting": {"300 K": [521, 326, 151, 30], "600 K": [616, 418, 226, 63], "900 K": [662, 464, 269, 90]}, "second": {"300 K": [520, 324, 150, 31], "600 K": [616, 418, 227, 64], "900 K": [664, 466, 270, 92]}, "third": {"300 K": [null, null, null, null], "600 K": [null, null, null, null], "900 K": [null, null, null, null]}}, "conductivity_over_relaxation_time_1e18_per_ohm_m_s": {"300 K": [0.055, 0.55, 5.2, 41], "600 K": [0.05, 0.5, 4.9, 39], "900 K": [0.046, 0.46, 4.5, 37]}, "conductivity_over_relaxation_time_by_axis_1e18_per_ohm_m_s": {"best conducting": {"300 K": [0.084, 0.84, 8.1, 65], "600 K": [0.078, 0.78, 7.6, 62], "900 K": [0.071, 0.71, 7.0, 58]}, "second": {"300 K": [0.073, 0.73, 7.0, 57], "600 K": [0.067, 0.67, 6.6, 54], "900 K": [0.062, 0.62, 6.1, 51]}, "third": {"300 K": [null, null, null, null], "600 K": [null, null, null, null], "900 K": [null, null, null, null]}}, "fermi_level_below_the_valence_band_top_eV": {"300 K": [-0.09, -0.03, 0.05, 0.26], "600 K": [-0.24, -0.12, 0.01, 0.25], "900 K": [-0.41, -0.23, -0.04, 0.23]}, "conductivity_mass_in_electron_masses": {"300 K": [0.51, 0.52, 0.54, 0.68], "600 K": [0.56, 0.56, 0.58, 0.71], "900 K": [0.62, 0.62, 0.63, 0.76]}, "seebeck_mass_in_electron_masses": {"300 K": [1.2, 1.2, 1.3, 1.0], "600 K": [1.3, 1.3, 1.3, 1.1], "900 K": [1.2, 1.2, 1.2, 1.1]}, "highest_power_factor_over_relaxation_time_1e10_W_per_m_K2_s": {"300 K": 12, "600 K": 28, "900 K": 42}, "doping_at_that_power_factor_per_cm3": {"300 K": 2e+20, "600 K": 2e+20, "900 K": 3e+20}, "seebeck_coefficient_at_that_power_factor_microvolt_per_K": {"300 K": 120, "600 K": 158, "900 K": 169}, "gap_of_these_bands_eV": 2.71}, "ground_state": {"method": "r²SCAN", "program": "dft", "energy_above_hull_meV_per_atom": 72, "magnetic_order": "none"}, "notes_on_the_results": {"notes": ["The bands are r²SCAN's, corrected by a fit to HSE06's own levels at 37 k-points. Near the edges the fit misses a point that is left out of it by about 2 meV, on average.", "The bands have a gap of 2.71 eV, against a gap of 2.06 eV in r²SCAN with spin–orbit coupling.", "Within 0.3 eV of their top, the valence bands have maxima at a point near k = (0.23, 0, −0.48) (2 valleys). Here k is in the reciprocal axes of the conventional cell. Valleys with a barrier of under 15 meV between them count as one. Where two bands cross, the interpolation can make the crossing look like a valley.", "The sums count the calculated bands' states within 1.2 eV of the band edges, with BoltzTraP2's limit on the Fermi function's argument (fd._FD_XMAX) set to 60. For the second set, our script finds the mean squared velocity at each energy in bins of 0.005 meV, on up to eight randomly shifted k-meshes.", "BoltzTraP2 interpolated the bands from 1,405 k-points that symmetry leaves distinct, and misses further points near the edges by about 1 meV. The crystal's lattice planes lie up to 8.9 Å apart, so each k-point near a band edge was put on a line of 12 across the zone, at right angles to those planes. As a check, the sums were repeated with lines of half as many, and with a Fourier series that is smoother from one line to the next, each time with other random shifts. That changes the given tables of Seebeck coefficients and conductivities by 5% or less, with a coefficient's size taken as at least 86 μV/K and at most 500. Any that it changes by over 5%, or doesn't give, is null, as is an axis's coefficient wherever its conductivity is. So is any mass or power factor that rests on one, or itself changes by over 10%, or whose best doping isn't settled.", "The values without an axis are for grains of all orientations side by side. In so low a symmetry the axes are the conductivity's principal ones, which are found anew at each doping and temperature. It can conduct under 5% as well along the third as it does at best, so the coefficient there is of little use."]}, "run_times": {"this_property": ["r²SCAN+SOC single point with band energies, 9 runs (18 atoms, 40 k-points): from 14 s (bands at 7 k-points) to 43 s (bands at 78 k-points) on 16 vCPUs (AMD EPYC), summing to 5.1 min.", "Gaussian-process model of a hybrid's correction to the bands, 3 runs: 2 s each on 4 vCPUs (AMD EPYC), summing to 6 s.", "HSE06+SOC single point with band energies, 2 runs (18 atoms, 12 k-points, light settings): 1.9 min (bands at 12 k-points) and 2.6 min (bands at 18 k-points) on 16 vCPUs (AMD EPYC).", "r²SCAN+SOC single point with band energies, 11 runs (18 atoms, 40 k-points): from 46 s to 3.0 min (both of those: bands at 87 k-points) on 16 vCPUs (Intel Xeon), summing to 16 min.", "BoltzTraP2, band interpolation and Boltzmann transport, 3 runs (18 atoms, 6 bands): from 24 s (1,139 irreducible k-points) to 26 s (1,405 irreducible k-points) on 4 vCPUs (AMD EPYC), summing to 75 s.", "BoltzTraP2, band interpolation and search for valleys (18 atoms, 6 bands, 451 irreducible k-points): 6 s on 4 vCPUs (AMD EPYC).", "Together these used 7.0 vCPU-hours."]}}